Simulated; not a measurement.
{"formula": "C18H10N2SSe", "space_group": "Pmn2_1", "property": "effective masses", "method": {"name": "r²SCAN+rVV10 without spin–orbit coupling or phonons, as the bare bands' conductivity masses, averaged over each edge's carriers at 300 K", "program": "The DFT code and BoltzTraP2 26.3.1"}, "notes": ["A carrier's mass is the harmonic mean over directions.", "The distance to the next band is the least at one k-point, among the states within 0.1 eV of the edge.", "Values are capped at 50 mₑ. A heavier mass is only rough, and the interpolation's noise can make it far too light.", "Coordinates of k are in the reciprocal axes of the conventional cell.", "The remaining notes are on the crystal's structure and ground state.", "In a crystal of molecules, the gap in r²SCAN+rVV10 was typically 35 to 45% narrower than by G₀W₀ in our tests."], "values": {"electron_mass_mₑ": 4.9, "electron_masses_by_direction_mₑ": {"along c": 3.2, "along a": 5.1, "along b": 8.9}, "electron_density_of_states_mass_mₑ": 5.4, "effective_density_of_conduction_states_at_300_K_per_cm3": 3.1e+20, "conduction_bottom_at": "near k = (0, 0.36, 0)", "distance_to_the_next_conduction_band_eV": 0.0, "hole_mass_mₑ": 4.5, "hole_masses_by_direction_mₑ": {"along c": 1.8, "along a": 11, "along b": "over 50"}, "hole_density_of_states_mass_mₑ": 6.5, "effective_density_of_valence_states_at_300_K_per_cm3": 4.1e+20, "valence_top_at": "Γ", "distance_to_the_next_valence_band_eV": 0.0}, "structure": {"cell": {"a": 23.754, "b": 7.103, "c": 3.97}, "sites": [["C", "4b", 0.0576, 0.0174, 0], ["C", "4b", 0.0605, 0.8343, 0.113], ["C", "4b", 0.1042, 0.1378, 0.0527], ["C", "4b", 0.1097, 0.773, 0.2826], ["C", "4b", 0.1172, 0.59, 0.4157], ["C", "4b", 0.155, 0.9052, 0.3097], ["C", "4b", 0.1675, 0.5384, 0.5607], ["C", "4b", 0.2058, 0.8476, 0.4613], ["C", "4b", 0.2122, 0.6681, 0.5823], ["H", "4b", 0.0825, 0.491, 0.4037], ["H", "4b", 0.1014, 0.2827, 0.9654], ["H", "4b", 0.1731, 0.3966, 0.6564], ["H", "4b", 0.2398, 0.9486, 0.4786], ["H", "4b", 0.2518, 0.6271, 0.6958], ["N", "4b", 0.1515, 0.0852, 0.1947], ["Se", "2a", 0, 0.6633, 1.0326], ["S", "2a", 0, 0.1101, 0.7782]], "relaxed_in": "r²SCAN+rVV10", "starting_structure": "a measured one from the Crystallography Open Database"}, "ground_state": {"method": "r²SCAN+rVV10", "program": "dft", "energy_above_hull_meV_per_atom": 242, "magnetic_order": "none"}, "notes_on_the_results": {"notes": ["Holes, whose edge lies at Γ: 1.75 mₑ along c, 11.1 along a and 82 along b, with a harmonic mean of 4.46. Their density-of-states mass, with all bands and valleys, is 6.48 mₑ. At the edge's own wavevector, the next band lies 0.06 eV lower. Among the states within 0.1 eV of the edge, that vertical distance falls to zero.", "The remaining notes are on the crystal's structure and ground state.", "Its volume ends 6% smaller than in the measured structure from which it began. The calculation leaves out thermal and zero-point expansion."], "on_the_method": {"known_error": "We have no test on crystals of molecules or on bands as narrow as its electrons' and holes', whose masses depend strongly on the functional, and whose real carriers often hop as small polarons."}}, "run_times": {"this_property": ["r²SCAN+rVV10 single point with band energies, 6 runs (64 atoms, 18 k-points): from 19 s (bands at 1 k-point) to 2.6 min (bands at 320 k-points) on 16 vCPUs, summing to 8.4 min.", "BoltzTraP2, band interpolation and Boltzmann transport (64 atoms, 6 bands, 311 irreducible k-points): 3 s on 4 vCPUs (AMD EPYC).", "Together these used 2.3 vCPU-hours."]}}